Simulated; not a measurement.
{"kind": "the pinning of a ferroelectric domain wall by a point defect", "material": "BaTiO₃", "phase": "the tetragonal perovskite (P4mm), whose non-polar parent is cubic", "condition": "a bulk crystal with a and b held at SrTiO₃'s measured lattice constant (doi:10.1007/s002690000103) and c relaxed, as in an epitaxial film", "wall": "180° wall on (100)", "defect": "Mg in place of Ti paired with a vacancy of O, neutral", "site": "at (0.5, 0.5, 0.5) and (0.5, 0.5, 0) of the non-polar parent's cell", "method": "Plane-wave PAW DFT at 0 K, with no applied field and no zero-point energy, in our DFT code, whose builds are named with the runs below. The main method is r²SCAN+rVV10, on whose forces the structures were relaxed. The periodic cell has 180 sites and two walls, and is 35 Å long. Its vectors are held at the clean cell's, midway through a step. The defect repeats every 7.8 Å along the wall, one to 65 Å², and every energy is for that area. One wall was put at 4 places, 3.9 Å apart. At each, the defect began on its own site, wherever the switching had carried that, and its diffusion wasn't searched. Deep in a domain the defect lies 9.7 Å or more from either wall. Each time DFT relaxed it, the learned potential PET-MAD then relaxed 11 shaken copies, and DFT tried the lowest other forms that it found, and those from the wall's other places, if any. A wall's stated distance leaves out any slide or lean of under a fifth of a step. At its lowest place, the host's moves and any empty site count from a clean cell whose wall lies only about there, which can shift them by 0.1 Å or more. A climbing elastic band joins each place to the next. It began on the clean wall's path, and on another too where PET-MAD found a lower one from other orders of the moving rows. The wall was held flat, so that all the rows of atoms in one plane reverse together, and PET-MAD proposed the band's steps. A wall that moves row by row meets lower barriers. The values in r²SCAN, PBEsol, LDA and HSE06 are single points on the main method's structures, which tend to agree better than separate relaxations would. In one test such points' barriers in the LDA and HSE06 changed by 15 mJ/m² with the cell's length, or about a fifth of a typical 180° wall's. Our DFT code's energies are on a shifted 3×3×1 k-mesh, where the relaxations and the images of the bands had 2×2×1, at a cutoff of 540 eV (510 in HSE06). Its search for lower electronic states was on for each of those points, which were closed shells, without spin.", "numerical_checks": "For 55 cases in AlN, GaN and ZnO, a cell of 1.5 or 2 times the area, with longer columns, changed 54 bindings by 0.012 eV on average (7% of their mean size, and 0.15 eV at most, though some under 0.04 eV rose by half or more), and one by 0.22 eV, or 46% (GaN's N vacancy with a charge of +3, which took another form in the wider cell). But the barrier through the defect, less the clean wall's, fell in 46 of the 47 that have one, on average by about 100% of its mean size, and in nine enough to change its sign. For three defects in PbTiO₃, at 2.25 times the area, those two changes were 27% and 87%. For six at HfO₂'s Pbca wall, at twice the area, they were 7% and 104%, and for a charged vacancy the second changed sign. At another of HfO₂'s (010) walls three bindings fell by 8 to 38%, most for a charged vacancy that had held the wall partway through a step. So barriers, and such bindings, hold only for the cell that is named. Other walls of fluorites, and the niobates, hadn't been compared so. In 16 cases VASP's bindings on the same structures differed by 4% on average. Three times as many shaken copies changed none of 15 defects in AlN, HfO₂ and PbTiO₃ by over 1 meV, but shakes can miss a lower form altogether. Only fluorites can have had such starts, and the method says if they did. ", "series": ["The 180° wall on (100), in BaTiO₃, a bulk crystal with a and b held at SrTiO₃'s measured lattice constant (doi:10.1007/s002690000103) and c relaxed, as in an epitaxial film, with a defect at (0.5, 0.5, 0.5) and (0.5, 0.5, 0) of the non-polar parent's cell, in a supercell of 180 sites, changing the defect"], "lab_check": "No measured barrier or binding energy was found, nor any directly measured wall energy, so those are unchecked. The check on walls' widths was missed. In the main method PbTiO₃'s 90° wall has a width 2ξ of 3.5 Å, against 10 to 15 Å imaged at room temperature (65 to 77% less), and its energy of 70 mJ/m² is 40% above an estimate from those images (both as quoted in arXiv:cond-mat/0109257). Its 180° wall on SrTiO₃'s lattice goes from −90% to +90% in 1.4 cells, against 2 to 3 (arXiv:2209.01912). BaTiO₃'s 90° wall couldn't be compared, since its unstrained tetragonal phase is unstable at 0 K. PbTiO₃'s c/a is 1.086 in the main method and 1.167 in plain r²SCAN, against 1.064 at room temperature (2 and 10% more; doi:10.1107/S2052520616005114). Fe paired with an oxygen vacancy pins walls more than Nb does, as the hardening of PZT suggests (PMC5458888).", "frame": "The wall lies in the xy plane, with the domain A above it and B below, and a step moves it upwards, so that B grows. From the non-polar parent, A's cations are shifted against its anions towards +x, and B's towards −x, and at a 90° wall both towards +z as well. A row is a line of atoms along x.", "meanings": "The binding energy is how far the lowest of the wall's places lies below the defect deep in the domain that it prefers. It's about zero or negative for a defect that repels the wall. The highest climb is the largest rise from any place to a later one as the wall passes, where steps beyond those calculated are taken to have the clean barrier.", "binding_energy_eV": {"r²SCAN+rVV10": 0.022, "r²SCAN": 0.022, "PBEsol": 0.025, "LDA": 0.023, "HSE06": 0.021}, "energy_deep_in_B_less_that_deep_in_A_eV": {"r²SCAN+rVV10": -0.037, "r²SCAN": -0.038, "PBEsol": -0.037, "LDA": -0.045, "HSE06": -0.044}, "clean_wall's_barrier_eV": {"r²SCAN+rVV10": 0.321, "r²SCAN": 0.337, "PBEsol": 0.335, "LDA": 0.378, "HSE06": 0.435}, "barrier_of_the_step_through_the_defect_upwards_and_downwards_eV": {"r²SCAN+rVV10": [0.125, 0.123], "r²SCAN": [0.132, 0.13], "PBEsol": [0.135, 0.132], "LDA": [0.154, 0.155], "HSE06": [0.172, 0.172]}, "highest_climb_to_pass_the_defect_upwards_and_downwards_eV": {"r²SCAN+rVV10": [0.343, 0.38], "r²SCAN": [0.359, 0.397], "PBEsol": [0.36, 0.398], "LDA": [0.401, 0.446], "HSE06": [0.456, 0.5]}, "agreement": "The methods agree on the sign of the defect's binding energy to the wall, and span 16% of the largest value. The methods agree on the sign of the barrier of the step through the defect, as the mean of its two directions, less the clean wall's, and span 25% of the largest value. The methods agree on the sign of the highest climb to pass the defect, in the harder direction, less the clean wall's barrier, and span 13% of the largest value.", "as_the_wall_passes": {"states": ["defect deep in A", "wall 5.8 Å below the pair's middle", "top of band 1", "wall 1.9 Å below the pair's middle", "top of band 2", "wall 1.9 Å above the pair's middle", "top of band 3", "wall 5.8 Å above the pair's middle", "defect deep in B"], "energies_eV": {"r²SCAN+rVV10": [0.0, -0.003, 0.245, -0.059, 0.066, -0.057, 0.228, -0.041, -0.037], "r²SCAN": [0.0, -0.003, 0.259, -0.06, 0.072, -0.058, 0.242, -0.042, -0.038], "PBEsol": [0.0, -0.002, 0.258, -0.063, 0.073, -0.06, 0.241, -0.041, -0.037], "LDA": [0.0, -0.002, 0.296, -0.067, 0.087, -0.068, 0.273, -0.049, -0.045], "HSE06": [0.0, -0.001, 0.342, -0.065, 0.107, -0.065, 0.32, -0.048, -0.044]}}, "in_r²SCAN+rVV10": {"clean_wall_energy_mJ_per_m2": 18, "single_domain": {"lattice_Å": {"a": 3.905, "c": 4.159}, "tensile_stress_GPa": {"a": -4.9, "c": 0.0}, "change_of_polarisation_as_the_wall_passes_by_Berry_phases_µC_per_cm2": 86.8}, "deep_in_A": {"Mg in place of Ti": {"distances_to_the_nearest_counter_ions_Å": [1.97, 2.03, 2.03, 2.03, 2.03, 4.26], "Bader_charge": 1.74}, "a vacancy of O": {"distances_of_the_nearest_counter_ions_from_the_empty_site_Å": [2.2, 2.37, 2.8, 2.8, 2.8, 2.81]}, "from_the_first_part_to_the_second_Å": [-2.37, 0.0, 0.0], "furthest_move_of_a_host_atom": "Ti, by 0.37 Å"}, "deep_in_B": {"Mg in place of Ti": {"distances_to_the_nearest_counter_ions_Å": [1.98, 2.01, 2.01, 2.02, 2.02, 4.36], "Bader_charge": 1.74}, "a vacancy of O": {"distances_of_the_nearest_counter_ions_from_the_empty_site_Å": [2.15, 2.42, 2.8, 2.8, 2.8, 2.8]}, "from_the_first_part_to_the_second_Å": [-2.15, 0.0, 0.0], "furthest_move_of_a_host_atom": "O, by 0.13 Å"}, "at_the_lowest_of_the_wall's_places": {"Mg in place of Ti": {"distances_to_the_nearest_counter_ions_Å": [1.98, 2.03, 2.03, 2.03, 2.03, 4.26], "Bader_charge": 1.74}, "a vacancy of O": {"distances_of_the_nearest_counter_ions_from_the_empty_site_Å": [2.2, 2.37, 2.8, 2.8, 2.8, 2.8]}, "from_the_first_part_to_the_second_Å": [-2.37, 0.0, 0.0], "furthest_move_of_a_host_atom": "Ti, by 0.37 Å"}}, "from_the_last_filled_level_to_the_first_empty_one_on_the_k-mesh_deep_in_A_deep_in_B_and_at_the_lowest_place_eV": {"r²SCAN+rVV10": [2.45, 2.45, 2.46], "HSE06": [3.56, 3.57, 3.57], "with_the_walls_and_no_defect": {"r²SCAN+rVV10": 2.52, "HSE06": 3.63}}, "structure_in_r²SCAN+rVV10": {"about": "The atoms within 3.9 Å of the first-named part of the defect at the lowest of the wall's places, in Å from it.", "atoms": ["Mg 0.000 0.000 0.000", "O 1.975 0.000 -0.011", "O -0.305 2.004 -0.006", "O -0.305 -2.004 -0.006", "O -0.212 0.000 -2.016", "O -0.284 0.000 2.010", "Ba 1.851 -1.980 -1.979", "Ba 1.851 1.980 -1.979", "Ba 1.920 1.980 1.964", "Ba 1.920 -1.981 1.964", "Ba -2.189 -1.978 1.978", "Ba -2.190 1.977 1.977", "Ba -2.246 -1.985 -1.976", "Ba -2.246 1.985 -1.976", "Ti 3.747 0.001 -0.010", "Ti -0.045 0.000 3.857", "Ti -0.324 0.000 -3.869"]}, "notes_on_the_results": {"doubts": ["Deep in A the defect shifted 1 of the rows beside it by over a third of a reversal."]}, "run_times": ["r²SCAN+rVV10 relaxation of the unit cell in our DFT code, with starts or steps proposed by the learned potential PET-MAD, and its Berry phases, 2 runs (5 atoms): 30 to 33 s each on 8 vCPUs (AMD EPYC).", "r²SCAN+rVV10 relaxations and elastic bands of a clean wall in our DFT code, with starts or steps proposed by the learned potential PET-MAD (45 atoms): 736 s on 8 vCPUs (AMD EPYC).", "r²SCAN+rVV10 single points in our DFT code, with a search for lower electronic states (45 atoms): 212 s on 8 vCPUs (AMD EPYC).", "r²SCAN+rVV10 relaxations and elastic bands of the clean wall in the defect's cell, in our DFT code, with starts or steps proposed by the learned potential PET-MAD (180 atoms): 3,442 s on 16 vCPUs (AMD EPYC).", "r²SCAN+rVV10 relaxations of the defect with the wall at one place, in our DFT code, with starts or steps proposed by the learned potential PET-MAD, 6 runs (179 atoms): 211 to 376 s each on 16 vCPUs (AMD EPYC, Intel Xeon).", "r²SCAN+rVV10 relaxations in our DFT code, where the defect's forms at the wall's places differed, from each other's: 14 s on 16 vCPUs (Intel Xeon).", "r²SCAN+rVV10 elastic bands of one step of the wall, in our DFT code, with starts or steps proposed by the learned potential PET-MAD, 3 runs (179 atoms): 726 to 2,128 s each on 16 vCPUs (AMD EPYC, Intel Xeon).", "r²SCAN+rVV10 single points in our DFT code, with a search for lower electronic states, 2 runs (179 to 180 atoms): 2,652 to 5,006 s each on 16 vCPUs (Intel Xeon, Intel Xeon Platinum 8488C).", "r²SCAN single points in our DFT code, with a search for lower electronic states, 2 runs (179 to 180 atoms): 2,576 to 3,095 s each on 16 vCPUs (Intel Xeon, Intel Xeon 6975P-C).", "PBEsol single points in our DFT code, with a search for lower electronic states, 2 runs (179 to 180 atoms): 1,127 to 1,371 s each on 16 vCPUs (Intel Xeon, Intel Xeon Platinum 8488C).", "LDA single points in our DFT code, with a search for lower electronic states, 2 runs (179 to 180 atoms): 327 to 974 s each on 16 vCPUs (AMD EPYC, AMD EPYC 9755).", "HSE06 single points in our DFT code, with a search for lower electronic states, 2 runs (179 to 180 atoms): 205 to 361 s each on one H100."]}